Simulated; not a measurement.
{"formula": "RbNaCa2I6", "space_group": "R3", "property": "orbital make-up of the electronic states", "method": {"name": "r²SCAN+rVV10, with Löwdin's projections of the states", "program": "our DFT code", "known_error": "In our tests on 61 crystals, our DFT code and VASP agreed within 0.05 eV on a centre and 1 point on a share nine times in ten, but another choice of orbitals often changes a share by 10 to 60% of itself, and typically moves a centre by 0.1 eV, or by 0.3 for an early metal's d and 0.7 for a metal's p."}, "notes": ["Our DFT code projects the states on free atoms' orbitals, made orthogonal by Löwdin's method, and our own script averages over energy, so counts and shares are approximate.", "A shell's centre is the mean energy of the middle 80% of its filled states, over all its element's atoms, and its marks are the means around their 10% and 90% points. Its count includes its share of the bonds, so a formally empty shell has one too.", "Energies are from the valence-band top, and states are counted down to −17 eV. A shell may have gaps between its marks, so its centre is a mean and needn't be a level. Weight in a distant band can pull a mark far out, and the centre too.", "The shares of the highest filled and the lowest empty state are means over any states that are degenerate with them. Those within 0.3 eV can differ, since a flatter band nearby can outweigh that state.", "The rest of the states lies in shells that aren't named, such as most elements' outer s, or in no orbital, as between the atoms. At the lowest empty state it is so large that the named shells are a poor description. Most metals' empty p shells aren't projected on, so their neighbours' counts and shares take in part of that weight.", "The empty d shell of Ca is projected on for the shares, and not for the counts.", "The d shell of Ca is wide enough to take in part of the neighbours' states, so its weight in the filled states can be too high.", "These states are calculated without spin–orbit coupling, which would split I 5p and Rb 4p.", "The remaining notes are on the crystal's structure and ground state.", "The gap of a halide in r²SCAN+rVV10 is typically 25 to 35% too narrow, by our tests.", "With spin–orbit coupling a gap in r²SCAN+rVV10 is usually too narrow, so it needn't be nearer the real one than the gap without."], "values": {"filled_shells": {"Rb 4p": {"electrons_per_atom": 6.0, "centre_eV": -9.59, "lower_mark_eV": -9.7, "upper_mark_eV": -9.6}, "I 5p": {"electrons_per_atom": 5.7, "centre_eV": -1.03, "lower_mark_eV": -2.0, "upper_mark_eV": -0.2}}, "shares_within_0.3_eV_of_the_valence_band_top_percent": {"I 5p": 97, "Ca 3d": 1, "the rest": 1}, "shares_within_0.3_eV_of_the_conduction_band_bottom_percent": {"Ca 3d": 80, "I 5p": 2, "the rest": 18}, "shares_of_the_highest_filled_state_percent": {"I 5p": 99, "the rest": 1}, "shares_of_the_lowest_empty_state_percent": {"Ca 3d": 25, "I 5p": 1, "the rest": 75}}, "structure": {"cell": {"a": 8.236, "c": 21.336}, "sites": [["Rb", "3a", 0, 0, 0], ["Na", "3a", 0, 0, 0.4776], ["Ca", "3a", 0, 0, 0.2805], ["Ca", "3a", 0, 0, 0.7886], ["I", "9b", 0.0053, 0.3656, 0.5383], ["I", "9b", 0.0095, 0.593, 0.0402]], "relaxed_in": "r²SCAN+rVV10", "starting_structure": "a calculated one from the Alexandria database"}, "ground_state": {"method": "r²SCAN+rVV10", "program": "our DFT code", "energy_above_hull_meV_per_atom": 51, "magnetic_order": "none"}, "notes_on_the_results": {"notes": ["The highest energy at which Rb 4p holds most of the states is −9.54 eV, and the next band begins 6.75 eV above that."]}, "run_times": {"this_property": ["Our DFT code, r²SCAN+rVV10 single point with density of states, 2 runs (10 atoms, 4×4×4 k-mesh, 8×8×8 k-mesh for the density of states): 87 to 97 s each on 16 vCPUs (Intel Xeon).", "Of these, the runs added for the analysis of the shells (methods run: r²SCAN+rVV10) used 26 vCPU-minutes.", "Of these, the runs added for the analysis of the band edges (methods run: r²SCAN+rVV10) used 23 vCPU-minutes.", "A calculation may also rest on runs that weren't added for it."]}}